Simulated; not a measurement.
{"material": "amorphous SiO₂/largely crystalline HfO₂ with an oxide layer of 50% La and 50% U", "family": "dipole layers between amorphous silica and largely crystalline hafnia", "design": {"dopant": "U", "codopant": "La", "share": 50}, "added_cations_1e14_per_cm2": {"La": 3.63, "U": 3.63}, "method": "Learned potentials made this structure. NEP89 quenched the two films, and PET-MAD relaxed them, and then, with every mass set to 25 u, melted the middle of the stack at 5000 K, held it at 3200 K for 4.5 ps, cooled it to 1400 K in 9 ps and then to 100 K, and relaxed it. r²SCAN at 500 eV (PAW, Γ point, dipole correction) then relaxed it for up to 12 steps, towards 0.12 eV/Å. Atoms tagged 0 stayed where the potentials put them, and those tagged 2 moved as one body. The undoped stacks' and crystalline oxides' values were calculated beforehand in the DFT code, with the same PAW files. A threshold shift is the vacuum step of a blank, which is the same stack with a layer of HfO₂, less this stack's.", "check_against_measurements": "This method missed its check: for six elements, differences between mean shifts were 0.32 V off, where 0.25 was allowed and predicting no change gives 0.44. That supports a large change's direction, and not its size. The other quantities are unchecked. No measured shift was compared for U.", "limits": "There is no silicon channel, gate metal or fixed charge, and the layer was put at the interface by hand. The potentials have no explicit long-range electrostatics. PET-MAD's energies favour large dipoles more than r²SCAN's do, so it probably exaggerates differences between layers. The slab's free faces can set its gap. The melt's height is fixed by an assumed volume for each oxide, which the added thickness mostly repeats.", "note": "This is one small glass. Its step scatters from glass to glass by 0.6 to 1.2 V, depending on the layer, so only the mean of many is a prediction. A state's shares are as the DFT code divides it among the atoms, and another division would give other shares.", "zero_of_the_shifts": "The blank only adds HfO₂ to HfO₂, which should shift nothing, yet its vacuum step lies 0.26 ± 0.05 V from that of the stack with no layer, for an unknown cause. So the zero of these shifts is unsure by about that much, and those from the blank were mostly more negative than the measured ones.", "threshold_shift_of_all_cells_V": {"mean": -0.339, "standard_error": 0.064, "cells": 125, "mean_from_the_stack_with_no_layer": -0.081}, "r2SCAN": {"vacuum_step_hafnia_less_silica_eV": -1.609, "slab_gap_eV": 1.371, "highest_filled_state_shares": {"O": 0.95, "Si": 0.04, "Hf": 0.0, "La": 0.0, "U": 0.0}, "lowest_empty_state_shares": {"O": 0.12, "Si": 0.0, "Hf": 0.01, "La": 0.0, "U": 0.87}, "threshold_shift_V": -0.009, "largest_force_left_eV_per_angstrom": 0.06, "dopants": {"La": {"effective_coordination_number": 5.18, "oxygen_bond_angstrom": 2.412, "share_of_its_oxygens_on_Si": 0.44, "share_of_its_oxygens_on_Hf": 0.17}, "U": {"effective_coordination_number": 5.0, "oxygen_bond_angstrom": 2.054, "share_of_its_oxygens_on_Si": 0.05, "share_of_its_oxygens_on_Hf": 0.57}}, "Si_O_Si_bridges": 45, "oxygens_on_one_Si": 7, "O_O_bonds": 0}, "structure_from_the_learned_potentials": {"cell_angstrom": [10.5, 10.5, 30.0], "elements": "O O O O O O Si Si O Si Si O Si Si O O O Si O O O O O Si O Si O O O O O O Si O O Si Si Si O Si O O O O Si O O O Si O O Si Si Si O Si O O O Si O Si O O O Si O O O Si O O O Hf O Hf O O Hf O O O O O Hf Hf O O O O O O Hf O Hf O O O O Hf O O O O O O Hf Hf Hf Hf O O Hf O O O Hf Hf O O O Hf O O O Hf Hf Hf O Hf O O O Hf Hf O O Hf O O O O O Hf O La O La O O O O O O O O O O O U O U O O U U O O La La", "tags": "01001011010111000000111110000110010111011001010100001110001000111111111121122112221212221211211211112221111212112222212221212222212112111211211111111111111111111111111111", "positions_angstrom": [[6.141, 8.973, 7.349], [1.631, 4.283, 13.165], [9.391, 1.949, 9.108], [10.166, 5.298, 6.302], [0.883, 7.639, 9.839], [6.963, 2.756, 8.461], [8.328, 3.202, 9.245], [9.771, 4.049, 15.9], [1.742, 6.793, 5.53], [4.371, 8.431, 10.424], [8.683, 5.002, 6.909], [8.698, 0.263, 11.152], [0.498, 3.107, 13.471], [5.806, 5.375, 12.423], [5.403, 3.307, 6.503], [3.148, 7.397, 7.707], [1.824, 9.548, 8.032], [3.17, 6.574, 6.303], [3.683, 3.306, 8.481], [4.172, 9.455, 9.098], [3.872, 6.789, 10.259], [0.909, 1.689, 12.91], [0.55, 8.62, 12.314], [3.636, 3.034, 10.092], [5.919, 7.816, 9.763], [0.199, 6.823, 6.053], [8.494, 9.266, 6.625], [4.538, 7.1, 5.574], [6.724, 8.22, 5.053], [6.024, 0.63, 11.164], [4.98, 3.019, 11.078], [7.877, 6.436, 6.687], [0.592, 8.653, 8.618], [3.348, 1.457, 10.508], [10.077, 9.801, 9.102], [9.022, 0.402, 9.572], [1.55, 7.9, 11.279], [5.928, 8.456, 13.216], [7.638, 0.006, 8.863], [8.016, 3.26, 12.422], [4.19, 5.166, 12.811], [3.407, 5.007, 6.554], [8.854, 4.558, 8.482], [1.874, 6.452, 12.023], [5.357, 8.448, 5.992], [9.541, 3.606, 12.858], [4.016, 9.436, 6.334], [5.294, 8.644, 14.714], [8.147, 7.855, 5.842], [7.968, 3.675, 6.223], [6.979, 1.038, 6.515], [7.304, 10.127, 7.336], [4.672, 1.445, 11.575], [5.351, 6.318, 9.698], [7.143, 9.554, 12.99], [4.506, 4.257, 7.47], [0.11, 7.644, 7.455], [5.345, 5.358, 8.383], [4.968, 8.7, 11.963], [3.329, 9.028, 7.782], [9.567, 7.525, 5.075], [6.842, 2.643, 6.851], [8.02, 3.408, 10.805], [8.429, 3.117, 16.029], [2.803, 8.903, 11.126], [7.358, 0.378, 12.062], [2.679, 4.177, 10.751], [10.297, 1.528, 17.319], [6.866, 4.286, 13.027], [2.662, 5.022, 12.137], [3.948, 4.538, 17.111], [4.192, 1.04, 13.043], [10.428, 3.659, 24.945], [3.483, 9.326, 19.708], [10.44, 7.867, 20.972], [10.426, 10.35, 23.42], [5.177, 9.232, 23.132], [6.918, 5.36, 21.328], [5.111, 6.664, 20.81], [5.176, 6.51, 22.933], [5.177, 3.98, 23.123], [6.924, 3.66, 24.942], [3.441, 0.183, 21.303], [8.676, 9.235, 23.127], [5.221, 1.499, 20.811], [6.926, 5.098, 23.413], [10.429, 6.466, 24.885], [10.424, 1.216, 24.896], [3.201, 9.645, 17.654], [1.675, 9.23, 23.128], [10.474, 5.354, 21.212], [3.447, 5.385, 21.275], [1.676, 7.758, 24.517], [5.166, 0.099, 19.375], [1.794, 0.962, 17.434], [8.677, 3.985, 23.131], [8.651, 0.144, 19.236], [3.369, 7.876, 21.116], [8.732, 8.142, 19.031], [6.812, 9.276, 19.534], [5.184, 1.259, 22.936], [8.676, 6.512, 22.93], [3.423, 8.906, 24.947], [6.943, 0.106, 21.23], [6.751, 9.302, 17.46], [5.094, 8.091, 19.311], [6.959, 4.122, 19.728], [1.676, 2.511, 24.521], [8.717, 6.735, 20.8], [5.176, 7.759, 24.52], [1.516, 2.67, 18.945], [8.646, 5.307, 19.389], [10.428, 5.096, 23.413], [3.427, 6.463, 24.889], [1.681, 6.507, 22.931], [10.425, 8.907, 24.944], [3.426, 10.344, 23.419], [10.431, 9.33, 19.6], [6.926, 6.466, 24.888], [6.927, 8.908, 24.945], [8.677, 1.264, 22.936], [1.634, 1.599, 20.828], [1.678, 3.978, 23.127], [10.42, 7.256, 16.456], [3.428, 3.657, 24.944], [3.427, 5.096, 23.414], [8.676, 7.762, 24.515], [5.178, 2.512, 24.518], [3.429, 1.215, 24.888], [8.658, 1.498, 20.812], [1.672, 1.258, 22.938], [6.976, 7.825, 20.948], [5.459, 2.792, 19.167], [6.927, 10.35, 23.42], [10.457, 4.148, 19.331], [10.375, 0.121, 21.247], [5.304, 5.301, 19.297], [8.677, 2.512, 24.522], [3.344, 7.07, 16.645], [10.375, 2.663, 20.882], [6.931, 1.217, 24.896], [1.708, 8.032, 19.163], [3.526, 1.94, 17.572], [1.746, 6.581, 20.79], [1.701, 8.277, 14.821], [5.293, 6.307, 15.774], [1.674, 0.148, 19.436], [2.114, 10.367, 13.252], [3.424, 2.663, 20.662], [7.598, 1.759, 12.923], [6.537, 1.476, 16.919], [0.386, 3.133, 15.095], [8.399, 7.92, 14.752], [10.336, 4.37, 17.372], [6.085, 5.457, 10.859], [8.474, 2.773, 19.066], [2.382, 0.385, 15.622], [6.189, 6.776, 13.249], [7.174, 6.621, 16.913], [1.75, 8.16, 16.827], [6.969, 2.662, 21.166], [8.386, 8.199, 16.651], [0.431, 9.565, 17.525], [8.797, 10.147, 16.082], [8.399, 1.404, 17.194], [3.571, 3.77, 18.781], [1.738, 5.22, 19.253], [9.402, 5.302, 15.002], [4.787, 0.086, 16.2], [10.4, 6.939, 13.936]]}, "structure_after_r2SCAN": {"cell_angstrom": [10.5, 10.5, 30.0], "elements": "O O O O O O Si Si O Si Si O Si Si O O O Si O O O O O Si O Si O O O O O O Si O O Si Si Si O Si O O O O Si O O O Si O O Si Si Si O Si O O O Si O Si O O O Si O O O Si O O O Hf O Hf O O Hf O O O O O Hf Hf O O O O O O Hf O Hf O O O O Hf O O O O O O Hf Hf Hf Hf O O Hf O O O Hf Hf O O O Hf O O O Hf Hf Hf O Hf O O O Hf Hf O O Hf O O O O O Hf O La O La O O O O O O O O O O O U O U O O U U O O La La", "tags": "01001011010111000000111110000110010111011001010100001110001000111111111121122112221212221211211211112221111212112222212221212222212112111211211111111111111111111111111111", "positions_angstrom": [[6.141, 8.973, 7.349], [1.694, 4.446, 13.168], [9.391, 1.949, 9.108], [10.166, 5.298, 6.302], [0.95, 7.652, 9.826], [6.963, 2.756, 8.461], [8.332, 3.202, 9.233], [9.982, 4.247, 15.881], [1.742, 6.793, 5.53], [4.456, 8.456, 10.396], [8.683, 5.002, 6.909], [8.778, 0.316, 11.147], [0.536, 3.264, 13.374], [5.886, 5.471, 12.397], [5.403, 3.307, 6.503], [3.148, 7.397, 7.707], [1.824, 9.548, 8.032], [3.17, 6.574, 6.303], [3.683, 3.306, 8.481], [4.172, 9.455, 9.098], [3.952, 6.815, 10.278], [0.953, 1.894, 12.712], [0.619, 8.708, 12.249], [3.662, 3.063, 10.099], [5.974, 7.845, 9.693], [0.199, 6.823, 6.053], [8.494, 9.266, 6.625], [4.538, 7.1, 5.574], [6.724, 8.22, 5.053], [6.134, 0.747, 11.175], [5.036, 3.106, 11.047], [7.877, 6.436, 6.687], [0.592, 8.653, 8.618], [3.414, 1.49, 10.605], [10.077, 9.801, 9.102], [9.03, 0.41, 9.553], [1.633, 7.974, 11.237], [6.035, 8.561, 13.158], [7.638, 0.006, 8.863], [8.075, 3.365, 12.398], [4.274, 5.253, 12.757], [3.407, 5.007, 6.554], [8.854, 4.558, 8.482], [1.979, 6.544, 11.987], [5.357, 8.448, 5.992], [9.589, 3.794, 12.782], [4.016, 9.436, 6.334], [5.435, 8.8, 14.651], [8.147, 7.855, 5.842], [7.968, 3.675, 6.223], [6.979, 1.038, 6.515], [7.304, 10.127, 7.336], [4.791, 1.55, 11.592], [5.415, 6.346, 9.672], [7.249, 9.66, 12.984], [4.506, 4.257, 7.47], [0.11, 7.644, 7.455], [5.345, 5.358, 8.383], [5.103, 8.805, 11.892], [3.329, 9.028, 7.782], [9.567, 7.525, 5.075], [6.842, 2.643, 6.851], [8.021, 3.429, 10.788], [8.595, 3.45, 16.232], [2.896, 8.952, 11.129], [7.469, 0.485, 12.069], [2.714, 4.212, 10.756], [10.55, 1.735, 17.189], [6.915, 4.367, 13.024], [2.752, 5.11, 12.103], [4.381, 4.715, 16.908], [4.38, 1.168, 13.107], [10.892, 3.924, 24.758], [3.973, 9.584, 19.438], [10.924, 8.105, 20.828], [10.89, 10.614, 23.233], [5.641, 9.496, 22.945], [7.361, 5.599, 21.118], [5.574, 6.903, 20.601], [5.64, 6.774, 22.746], [5.641, 4.244, 22.936], [7.389, 3.925, 24.756], [3.882, 0.43, 21.086], [9.14, 9.5, 22.94], [5.672, 1.736, 20.631], [7.39, 5.363, 23.226], [10.893, 6.73, 24.698], [10.888, 1.481, 24.71], [3.615, 9.914, 17.346], [2.14, 9.494, 22.941], [10.934, 5.601, 21.013], [3.915, 5.642, 21.094], [2.14, 8.022, 24.33], [5.646, 0.324, 19.22], [2.068, 1.222, 17.256], [9.142, 4.249, 22.944], [9.129, 0.342, 19.157], [3.833, 8.136, 20.85], [9.222, 8.337, 18.912], [7.301, 9.525, 19.434], [5.648, 1.523, 22.749], [9.141, 6.777, 22.743], [3.888, 9.17, 24.76], [7.392, 0.367, 21.072], [7.473, 9.728, 17.391], [5.593, 8.327, 19.081], [7.408, 4.338, 19.53], [2.141, 2.775, 24.334], [9.182, 6.96, 20.613], [5.64, 8.024, 24.333], [1.913, 2.865, 18.758], [9.092, 5.522, 19.212], [10.893, 5.361, 23.227], [3.891, 6.728, 24.702], [2.145, 6.772, 22.744], [10.889, 9.172, 24.757], [3.89, 10.609, 23.232], [10.883, 9.557, 19.469], [7.39, 6.731, 24.701], [7.391, 9.173, 24.758], [9.142, 1.529, 22.749], [2.069, 1.8, 20.646], [2.142, 4.242, 22.94], [10.82, 7.43, 16.31], [3.892, 3.922, 24.757], [3.892, 5.36, 23.227], [9.14, 8.027, 24.328], [5.642, 2.777, 24.331], [3.893, 1.48, 24.701], [9.112, 1.758, 20.643], [2.137, 1.522, 22.752], [7.434, 8.058, 20.808], [5.901, 2.985, 18.937], [7.391, 10.615, 23.234], [10.893, 4.362, 19.173], [10.883, 0.377, 21.08], [5.726, 5.51, 19.078], [9.141, 2.776, 24.335], [3.613, 7.173, 16.505], [10.839, 2.907, 20.737], [7.395, 1.482, 24.709], [2.146, 8.248, 18.933], [3.845, 2.192, 17.292], [2.216, 6.814, 20.592], [2.054, 8.501, 14.655], [5.701, 6.554, 15.801], [2.119, 0.359, 19.222], [2.082, 10.533, 13.07], [3.865, 2.904, 20.43], [7.709, 1.858, 12.946], [6.836, 1.596, 16.437], [0.399, 3.197, 14.986], [8.742, 8.081, 14.692], [10.796, 4.598, 17.215], [6.196, 5.534, 10.84], [8.911, 2.973, 18.945], [2.509, 0.702, 15.383], [6.293, 6.881, 13.21], [7.524, 7.053, 16.89], [2.15, 8.403, 16.665], [7.387, 2.915, 20.994], [8.904, 8.492, 16.545], [0.756, 9.773, 17.337], [9.216, 10.451, 15.745], [8.648, 1.511, 16.988], [4.008, 3.958, 18.578], [2.211, 5.408, 19.079], [9.573, 5.462, 14.954], [4.896, 0.605, 15.541], [10.734, 6.977, 13.885]]}, "run_times": ["melt and quench of 2 cells with the learned potential PET-MAD, 64 runs (170 atoms): 2,102 to 7,234 s each on 4 vCPUs (AMD EPYC, Intel Xeon).", "r²SCAN relaxation, 128 runs (170 atoms): 391 to 4,549 s each on 16 vCPUs (AMD EPYC, Intel Xeon).", "HSE06 single point, 4 runs (170 atoms): 601 to 2,364 s each on 16 vCPUs (AMD EPYC, Intel Xeon)."]}